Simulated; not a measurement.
{"formula": "Sr(PF6)F", "space_group": "P-1", "property": "lattice thermal conductivity", "of": {"temperature_K": 600}, "method": {"name": "the phonons' Boltzmann equation with three-phonon, four-phonon and isotope scattering, and wave-like tunnelling between branches, on forces from r²SCAN", "program": "The DFT code, phono3py 4.13 and FourPhonon 1.3, with our own scripts for the force constants", "known_error": "In our tests near 300 K, some in PBEsol, crystals that were too anharmonic for this method or had imaginary modes came out at 0.3 to 4 times the measured value."}, "notes": ["The crystal is taken as perfectly ordered, and any mixing of its elements on one kind of site, as in a solid solution, would usually lower the conductivity, and greatly if their masses differ widely.", "An element's sites are numbered in the order in which the structure lists them.", "Wavevectors q are in the reciprocal axes of the conventional cell.", "The remaining notes are on the crystal's structure and ground state.", "The gap of a halide in r²SCAN is typically 25 to 35% too narrow, by our tests."], "caution": "Some of these results are doubtful; see the notes after them.", "structure": {"cell": {"a": 4.607, "b": 7.026, "c": 7.57, "alpha": 104.43, "beta": 85.76, "gamma": 98.12}, "sites": [["Sr", "2i", 0.2377, 0.3163, 0.3312], ["P", "2i", 0.3371, 0.1857, 0.8135], ["F", "2i", 0.1187, -0.0138, 0.8257], ["F", "2i", 0.2, 0.1795, 0.6202], ["F", "2i", 0.0979, 0.319, 0.9214], ["F", "2i", 0.2556, 0.6031, 0.5882], ["F", "2i", 0.441, 0.619, 0.2031], ["F", "2i", 0.5268, 0.8084, 0.9934], ["F", "2i", 0.4216, -0.0483, 0.2928]], "relaxed_in": "r²SCAN", "starting_structure": "a guess, made by putting other elements into another crystal's structure, and relaxing or resizing it with learned potentials"}, "values": {"conductivity_W_per_m_K": null}, "ground_state": {"method": "r²SCAN", "program": "dft", "energy_above_hull_meV_per_atom": 0, "magnetic_order": "none"}, "notes_on_the_results": {"notes": ["The conductivity isn't settled, since the calculation gives its phonons a mean width of 26.4% of their frequencies, counting none as over 100%, which is too wide for the method, whose limit is 8%. That width may be the method's error, since the crystal has stiff bonds, with phonons up to 928 cm⁻¹, and where such bonds swing, as in a molecular ion, this method can overstate four-phonon scattering. Without four-phonon scattering, whose calculated rates are unsure once they are so high, the mean width would be 5.8%. The fitted force constants give no imaginary phonon.", "The solution itself came to 0.90 W/(m K), as a mean over directions. That and the figures below may be far off, and count as no values. In our tests, crystals that were too anharmonic mostly came out at 0.4 to 0.9 times their measured conductivities, but CuI at 4 times. The force constants were fitted to the forces in 142 randomly displaced supercells, with Born charges found by perturbation theory with r²SCAN.", "By direction, the solution came to 1.04 W/(m K) along a, 0.81 along b and 0.86 along c.", "The heat capacity is 2.90 MJ/(m³ K). In displacements as large as classical thermal motion's, the cubic forces are 19% of the harmonic ones. The strongest bonds set that figure, which says little of a loosely held atom. Over all the modes, most of which carry little heat, the phonons' widths are on average 26.4% of their frequencies, and would be 5.8% without four-phonon scattering. Four-phonon collisions make 45% of the scattering of those that carry the heat.", "Half of the heat is carried by phonons below 70 cm⁻¹, and nine tenths below 345, in a spectrum that reaches 928 and whose widest gap runs from 586 to 735. Half is carried by free paths of over 0.68 nm, in modes that hold 1.3% of the heat capacity. Half is carried by phonons that are faster than 2.1 km/s, and half by those that live longer than 0.35 ps. These medians follow whichever modes still carry the heat, so more scattering can raise them.", "By frequency, in steps of 100 cm⁻¹ from zero, the shares of the heat are 55, 17, 10, 10, 0, 2, 0, 0 and 5%, with 1% above 900. By branch, counted from the lowest at each wavevector, the first 6 carry 27, 14, 7, 1, 1 and 1%, and the other 48 together 48%.", "These are the 8 modes with the largest shares of the heat on this mesh of 441 wavevectors, each with its number of equivalent wavevectors, its frequency, speed and lifetime, and their joint share: branch 1 at q = (1/9, 0, 0), ×2, 10 cm⁻¹, 3.7 km/s, 6.1 ps, 7.8%; branch 1 at q = (1/9, 0, 1/7), ×2, 14 cm⁻¹, 4.0 km/s, 2.4 ps, 2.9%; branch 3 at q = (0, 1/7, 0), ×2, 31 cm⁻¹, 4.3 km/s, 1.8 ps, 2.5%; branch 2 at q = (1/9, 0, 0), ×2, 19 cm⁻¹, 2.5 km/s, 4.3 ps, 2.4%; branch 1 at q = (1/9, 1/7, 0), ×2, 20 cm⁻¹, 3.6 km/s, 1.9 ps, 1.6%; branch 1 at q = (0, 0, 1/7), ×2, 7 cm⁻¹, 1.9 km/s, 6.5 ps, 1.5%; branch 1 at q = (1/9, −1/7, 0), ×2, 17 cm⁻¹, 2.3 km/s, 3.6 ps, 1.5%; branch 2 at q = (1/9, −1/7, 0), ×2, 27 cm⁻¹, 2.9 km/s, 1.9 ps, 1.3%. The modes nearest Γ also stand for the longer waves that the mesh misses, so their shares, and those of the lowest frequencies, depend on the mesh. The four-phonon rates are sampled at random, so the lifetime and share of a mode that is scattered mostly that way can be far off.", "It would be 42% higher without four-phonon scattering, the same with one isotope of each element, and the same by relaxation times. Tunnelling between modes gives 80% of it, or 0.72 W/(m K), which is left out of the shares of the heat above. Our own correction for the longest sound waves, which phono3py's mesh samples poorly, gives 3% of the conductivity. In grains of 100 nm, whose walls scatter every phonon, it is 0.89 W/(m K), or 99% as much. That includes 0.72 W/(m K) of tunnelling, which was calculated again with the walls' scattering added to the modes' widths. Of the heat in those grains, tunnelling aside, half is carried below 83 cm⁻¹ and nine tenths below 346, and the lowest three branches carry 46%. With tunnelling, the conductivity within such a grain is 1.03 W/(m K) along a, 0.80 along b and 0.85 along c. Tunnelling isn't calculated again for the mean values without four-phonon scattering and with one isotope of each element, but is held at 0.72 W/(m K).", "By the fitted force constants, the lowest optical mode at Γ is 58 cm⁻¹, moving the atoms mostly along a, with 75% of its kinetic energy on F (19% on F7 and 17% on F2) and 18% on P; and the lowest mode of the waves that double the cell, at q = (1/2, 1/2, 1/2), is 14 cm⁻¹, with 79% of its kinetic energy on F (31% on F3 and 13% on F6) and 16% on Sr. Under 40 cm⁻¹ the fit can be off by tens of cm⁻¹, and can hide a weak instability. A mode can be low because its atoms are heavy, so these shares needn't show which atom is held most loosely.", "At 600 K its phonons are strongly damped. Heat then also shifts their frequencies, which is left out, and can change the value by a third or more. The widths and the four-phonon share may be too high, and the conductivity too low, since the crystal has stiff bonds, with phonons up to 928 cm⁻¹, and where such bonds swing, as in a molecular ion, this method can overstate four-phonon scattering.", "In its harmonic spectrum, by frozen waves, a mode at Γ or on the zone's boundary is too soft, beside the calculation's noise, to be sure of its frequency or that it's real.", "The remaining notes are on the crystal's structure and ground state.", "The crystal's relaxation moved far from the starting structure."]}, "run_times": {"this_property": ["Drawing of randomly displaced supercells: 3 s on 4 vCPUs (AMD EPYC).", "r²SCAN single point, 24 runs: from 10 s to 20 s (both of those: 90 atoms, 2 k-points) on 4 vCPUs (AMD EPYC), summing to 5.8 min.", "r²SCAN single point, 122 runs: from 6 s (72 atoms, 4 k-points) to 21 s (90 atoms, 8 k-points) on 16 vCPUs (AMD EPYC), summing to 21 min.", "r²SCAN DFPT permittivity and Born charges with their ground state (18 atoms, 45 k-points, further k-points of its own for the field's response): 8 s on 16 vCPUs (AMD EPYC).", "phono3py and FourPhonon, phonon Boltzmann transport with three-phonon scattering and randomly sampled four-phonon processes, after a fit of force constants to given forces (18 atoms, 441 three-phonon q-points): 14 min on 16 vCPUs (Intel Xeon).", "Together these used 9.9 vCPU-hours."]}}